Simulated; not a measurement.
{"formula": "Sc4Rh3", "space_group": "R-3m", "property": "plasma frequency and Fermi velocity", "method": {"name": "r²SCAN", "program": "The DFT code and BoltzTraP2 26.3.1", "known_error": "In our tests on 28 metals, its plasma frequencies missed the measured ones by 13% in the median and were mostly too high, most of all in the magnets Fe and FeSn, at 1.7 and 2.6 times the measured."}, "notes": ["BoltzTraP2 interpolated the bands from 396 irreducible k-points. The sums over the Fermi surface are at 300 K, without spin–orbit coupling. The plasma frequency is Drude's, unscreened. All electrons are taken to have one mean free path λ, which isn't calculated. Correlations that make electrons heavier are left out."], "values": {"plasma_frequency_eV": 3.69, "rms_fermi_velocity_1e5_m_per_s": 3.98, "resistivity_times_mean_free_path_1e-16_ohm_m2": 15.5, "lowest_plasma_frequency_eV": 3.53, "highest_plasma_frequency_eV": 3.99, "resistivity_times_mean_free_path_along_best_axis_1e-16_ohm_m2": 13.3, "resistivity_times_mean_free_path_along_worst_axis_1e-16_ohm_m2": 16.9}, "structure": {"cell": {"a": 4.506, "c": 22.202}, "sites": [["Sc", "6c", 0, 0, 0.1262], ["Sc", "6c", 0, 0, 0.3773], ["Rh", "3a", 0, 0, 0], ["Rh", "6c", 0, 0, 0.2517]], "relaxed_in": "r²SCAN", "starting_structure": "a calculated one from the Alexandria database"}, "ground_state": {"method": "r²SCAN", "program": "dft", "energy_above_hull_meV_per_atom": 39, "magnetic_order": "none"}, "notes_on_the_results": {"notes": ["The plasma frequency is 3.53 eV in the ab plane and 3.99 along c, with a root mean square of 3.69. On their own k-mesh, these sums have 0.61 states per eV and atom at the Fermi level.", "The resistivity times λ is 16.9 × 10⁻¹⁶ Ω m² in the ab plane and 13.3 along c, with a harmonic mean of 15.5."]}, "run_times": {"this_property": ["r²SCAN single point with band energies, 2 runs (7 atoms, 392 k-points): 12 s (bands at 58 k-points) and 17 s (bands at 169 k-points) on 4 vCPUs (Intel Xeon).", "r²SCAN single point with band energies, 3 runs (7 atoms, 392 k-points): from 9 s (bands at 396 k-points) to 11 s (bands at 320 k-points) on 16 vCPUs (AMD EPYC), summing to 30 s.", "BoltzTraP2, band interpolation and Boltzmann transport, 3 runs (7 atoms): from 3 s (3 bands, 58 irreducible k-points) to 7 s (4 bands, 396 irreducible k-points) on 4 vCPUs, summing to 14 s.", "Together these used 11 vCPU-minutes."]}}